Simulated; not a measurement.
{"formula": "Pd6GaAl", "space_group": "Cmmm", "property": "electric field gradients and quadrupole couplings", "method": {"name": "r²SCAN", "program": "our DFT code", "known_error": "In our tests on 74 crystals, 83 quadrupole couplings of various elements lay typically 10% from the measured ones, and within 25% four times in five, though small ones can be far off."}, "notes": ["The gradients are for atoms at rest. Vzz is the tensor's principal value of largest size. A coupling is the size of eQVzz/h, for the isotope's tabulated quadrupole moment Q (Stone, IAEA, INDC(NDS)-0833, 2021). A site's number counts its element's sites in the structure's order."], "caution": "Some of these results are doubtful; see the notes after them.", "structure": {"cell": {"a": 7.556, "b": 7.62, "c": 4.077}, "sites": [["Pd", "4e", 0.25, 0.25, 0], ["Pd", "4h", 0.1937, 0, 0.5], ["Pd", "4j", 0, 0.3075, 0.5], ["Ga", "2a", 0, 0, 0], ["Al", "2b", 0.5, 0, 0]], "relaxed_in": "r²SCAN", "starting_structure": "a calculated one from the Alexandria database"}, "values": {"sites": {"Pd1": {"Vzz_1e21_V_per_m2": -6.64, "asymmetry": 0.04, "isotope": "105Pd", "quadrupole_coupling_size_MHz": 106, "highest_NQR_line_MHz": 31.8}, "Pd2": {"Vzz_1e21_V_per_m2": 3.52, "asymmetry": 0.81, "isotope": "105Pd", "quadrupole_coupling_size_MHz": 56.2, "highest_NQR_line_MHz": 15.3}, "Pd3": {"Vzz_1e21_V_per_m2": -4.36, "asymmetry": 0.99, "isotope": "105Pd", "quadrupole_coupling_size_MHz": 69.6, "highest_NQR_line_MHz": 18.4}, "Ga": {"Vzz_1e21_V_per_m2": 6.74, "asymmetry": 0.37, "isotope": "69Ga", "quadrupole_coupling_size_MHz": 27.9, "highest_NQR_line_MHz": 14.2}, "Al": {"Vzz_1e21_V_per_m2": 2.33, "asymmetry": 0.32, "Vzz_axis": "along a", "isotope": "27Al", "quadrupole_coupling_size_MHz": 8.25, "highest_NQR_line_MHz": 2.43}}}, "ground_state": {"method": "r²SCAN", "program": "our DFT code", "energy_above_hull_meV_per_atom": 15, "magnetic_order": "none"}, "notes_on_the_results": {"notes": ["By Löwdin's projections, Al's p orbital along the axis of Vzz holds 0.62 electrons, and the two across it 0.71 each on average. These counts move charge from anions to cations, so they compare only between sites with like neighbours, and to about 0.03 electron. In our tests an imbalance of under 0.2 electron followed the gradient poorly.", "The gradient at Pd1, Pd2 and Pd3 is what is left of large parts that cancel. In our repeats of gradients over 0.3 × 10²¹ V/m² that passed our other checks, our DFT code's and VASP's sizes differed by over a quarter at 3 of 36 sites of Pd and 12 of 55 of Pt.", "At Pd1, Pd2, Pd3 and Ga, a coarser mesh of k-points may change the gradient by up to a quarter, or by 0.04 × 10²¹ V/m² where it is small.", "Where the asymmetry is near 1, Vzz's sign and axis say little.", "The remaining notes are on the crystal's structure and ground state.", "Learned potentials relaxed some other structures of this formula and put them higher, and DFT didn't calculate them, so one may still be lower."]}, "run_times": {"this_property": ["Our DFT code, r²SCAN single point with electric field gradients, 2 runs (8 atoms): 13 s (1,584 k-points) and 26 s (3,328 k-points) on 16 vCPUs (AMD EPYC).", "Our DFT code, r²SCAN single point (8 atoms, 800 k-points): 34 s on 4 vCPUs (AMD EPYC).", "Together these used 13 vCPU-minutes."]}}